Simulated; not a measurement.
{"formula": "LaCuMg2S4", "space_group": "Cmcm", "property": "Seebeck coefficient against doping and temperature", "of": {"carriers": "holes"}, "method": {"name": "Boltzmann equation at a constant relaxation time, on HSE06's bands with spin–orbit coupling, as our own script fitted them to its levels and r²SCAN's", "program": "The DFT code and BoltzTraP2 26.3.1", "known_error": "In our only tests with gaps over 1 eV in r²SCAN, on three oxides and TiCoSb, whose gaps reach 2.2 eV, it fell short of all 14 measured coefficients, typically by a third. Our checks add no k-points between the lines that a note describes, so a value can occasionally be off by several times what they show, above all where many bands cross near an edge, as in a supercell."}, "notes": ["Each mass is that of one parabolic band with as many holes and the same conductivity or Seebeck coefficient.", "The values without an axis are for grains of all orientations side by side.", "While one sign of carrier conducts, the coefficient depends on how the relaxation time changes with energy, and not on its length. The second set of values has scattering in proportion to the density of states, which in doped crystals missed measurements by more, nearly always falling short, and sometimes had the wrong sign.", "The highest power factor is sought among the dopings of 10¹⁷ to 10²¹ per cm³ that give the coefficient the carriers' own sign, and leave the Fermi level within 0.5 eV of the gap.", "Doping only moves the Fermi level in the static crystal's bands, which is crude at 10²¹ per cm³. Phonon drag and polarons are left out, and whether the crystal can be so doped or so heated isn't calculated.", "The remaining notes are on the crystal's structure and ground state.", "r²SCAN puts Cu's and Ag's filled d levels too high, so such a compound's gap is typically 0.6 to 1.1 eV too narrow, and can close."], "structure": {"cell": {"a": 3.838, "b": 12.507, "c": 12.87}, "sites": [["La", "4c", 0, 0.1185, 0.25], ["Cu", "4c", 0, 0.8494, 0.25], ["Mg", "8f", 0, 0.3734, 0.0553], ["S", "4a", 0, 0, 0], ["S", "4c", 0, 0.4465, 0.25], ["S", "8f", 0, 0.271, 0.6143]], "relaxed_in": "r²SCAN", "starting_structure": "a calculated one from the Alexandria database"}, "values": {"net_doping_per_cm3": [1e+18, 1e+19, 1e+20, 1e+21], "seebeck_coefficient_microvolt_per_K": {"300 K": [511, 320, 164, 48], "600 K": [637, 440, 251, 96], "900 K": [699, 501, 307, 135]}, "seebeck_coefficient_with_scattering_by_density_of_states_microvolt_per_K": {"300 K": [410, 220, 85, 11], "600 K": [540, 344, 167, 38], "900 K": [611, 414, 224, 68]}, "seebeck_coefficient_by_axis_microvolt_per_K": {"a": {"300 K": [479, 288, 148, 57], "600 K": [631, 434, 253, 115], "900 K": [714, 516, 324, 162]}, "b": {"300 K": [524, 331, 165, 58], "600 K": [643, 446, 257, 108], "900 K": [706, 508, 314, 140]}, "c": {"300 K": [545, 352, 180, null], "600 K": [637, 439, 244, null], "900 K": [676, 478, 280, null]}}, "conductivity_over_relaxation_time_1e18_per_ohm_m_s": {"300 K": [0.029, 0.28, 2.6, 21], "600 K": [0.025, 0.25, 2.4, 20], "900 K": [0.021, 0.21, 2.1, 18]}, "conductivity_over_relaxation_time_by_axis_1e18_per_ohm_m_s": {"a": {"300 K": [0.036, 0.34, 2.6, 22], "600 K": [0.026, 0.26, 2.4, 21], "900 K": [0.023, 0.23, 2.2, 21]}, "b": {"300 K": [0.026, 0.26, 2.5, 20], "600 K": [0.023, 0.23, 2.3, 20], "900 K": [0.021, 0.21, 2.1, 18]}, "c": {"300 K": [0.025, 0.25, 2.7, null], "600 K": [0.025, 0.25, 2.5, null], "900 K": [0.02, 0.2, 2.0, null]}}, "undoped_seebeck_coefficient_microvolt_per_K": {"900 K": -492}, "undoped_seebeck_coefficient_with_scattering_by_density_of_states_microvolt_per_K": {"900 K": -1037}, "undoped_seebeck_coefficient_by_axis_microvolt_per_K": {"a": {"900 K": -565}, "b": {"900 K": -530}, "c": {"900 K": -336}}, "undoped_conductivity_over_relaxation_time_1e18_per_ohm_m_s": {"900 K": 1.6e-05}, "undoped_conductivity_over_relaxation_time_by_axis_1e18_per_ohm_m_s": {"a": {"900 K": 1.9e-05}, "b": {"900 K": 1.7e-05}, "c": {"900 K": 1.3e-05}}, "undoped_carriers_of_each_sign_per_cm3": {"900 K": 220000000000000.0}, "fermi_level_below_the_valence_band_top_eV": {"300 K": [-0.08, -0.02, 0.06, 0.23], "600 K": [-0.24, -0.12, 0.01, 0.21], "900 K": [-0.42, -0.24, -0.06, 0.18]}, "conductivity_mass_in_electron_masses": {"300 K": [0.97, 0.99, 1.1, 1.3], "600 K": [1.1, 1.1, 1.2, 1.4], "900 K": [1.3, 1.3, 1.3, 1.6]}, "seebeck_mass_in_electron_masses": {"300 K": [1.1, 1.2, 1.5, 1.6], "600 K": [1.5, 1.5, 1.6, 1.7], "900 K": [1.6, 1.6, 1.7, 1.8]}, "highest_power_factor_over_relaxation_time_1e10_W_per_m_K2_s": {"300 K": 8.0, "600 K": 20, "900 K": 33}, "doping_at_that_power_factor_per_cm3": {"300 K": 2e+20, "600 K": 4e+20, "900 K": 8e+20}, "seebeck_coefficient_at_that_power_factor_microvolt_per_K": {"300 K": 118, "600 K": 146, "900 K": 152}, "gap_of_these_bands_eV": 2.02}, "ground_state": {"method": "r²SCAN", "program": "dft", "energy_above_hull_meV_per_atom": 48, "magnetic_order": "none"}, "notes_on_the_results": {"notes": ["The bands are r²SCAN's, corrected by a fit to HSE06's own levels at 48 k-points. Near the edges the fit misses a point that is left out of it by about 12 meV, on average.", "The bands have a gap of 2.02 eV, against a gap of 1.47 eV in r²SCAN with spin–orbit coupling. HSE06 places f bands only roughly, so these results would be unreliable if the narrow f bands of La lay near a band edge, which this calculation doesn't tell.", "The sums count the calculated bands' states within 1.2 eV of the band edges, with BoltzTraP2's limit on the Fermi function's argument (fd._FD_XMAX) set to 60. For the second set, our script finds the mean squared velocity at each energy in bins of 0.005 meV, on up to eight randomly shifted k-meshes.", "BoltzTraP2 interpolated the bands from 264 k-points that symmetry leaves distinct, and misses further points near the edges by about 2 meV. The crystal's lattice planes lie up to 12.9 Å apart, so each k-point near a band edge was put on a line of 12 across the zone, at right angles to those planes. As a check, the sums were repeated with lines of half as many, and with a Fourier series that is smoother from one line to the next, each time with other random shifts. That changes the given tables of Seebeck coefficients and conductivities by 5% or less, with a coefficient's size taken as at least 86 μV/K and at most 500. Any that it changes by over 5%, or doesn't give, is null, as is an axis's coefficient wherever its conductivity is. So is any mass or power factor that rests on one, or itself changes by over 10%, or whose best doping isn't settled.", "The undoped values hang on the gap, and the coefficient above all on the assumption that electrons and holes have the same relaxation time. At 900 K they hold only for a perfect crystal, since a real one's defects can outnumber so few carriers. At 300 and 600 K so few carriers cross the gap that they aren't given."]}, "run_times": {"this_property": ["r²SCAN+SOC single point with band energies, 6 runs (16 atoms, 40 k-points): from 14 s (bands at 11 k-points) to 53 s (bands at 16 k-points) on 16 vCPUs (Intel Xeon), summing to 3.5 min.", "Gaussian-process model of a hybrid's correction to the bands, 4 runs: 1 to 2 s each on 4 vCPUs (AMD EPYC), summing to 6 s.", "HSE06+SOC single point with band energies, 3 runs (16 atoms, 12 k-points, light settings): from 68 s to 4.3 min (both of those: bands at 12 k-points) on 16 vCPUs, summing to 9.7 min.", "r²SCAN+SOC single point with band energies, 2 runs (16 atoms, 40 k-points, bands at 78 k-points): 86 s to 2.4 min each on 16 vCPUs (Intel Xeon).", "BoltzTraP2, band interpolation and Boltzmann transport, 3 runs (16 atoms, 9 bands): from 23 s (192 irreducible k-points) to 25 s (264 irreducible k-points) on 4 vCPUs (Intel Xeon), summing to 71 s.", "Together these used 4.6 vCPU-hours."]}}